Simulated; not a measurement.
{"formula": "B2SO6", "space_group": "Ibam", "property": "elastic stiffness", "method": {"name": "r²SCAN, from the stresses under strains of about 1% with the atoms relaxed, at 0 K", "program": "dft", "known_error": "In our tests of r²SCAN on semiconductors and insulators without moments, the bulk modulus was typically 6% from the measured one (167 crystals), and the shear modulus 4%, mostly too high (57)."}, "notes": ["The constants are the independent ones, in Voigt's notation, with x along a and y in the plane of a and b.", "The first three moduli are a polycrystal's, as Hill's means of Reuss's and Voigt's bounds, and they give the sound speeds and the Debye temperature. The hydrostatic bulk modulus is a single crystal's, in the limit of zero pressure. The minimum conductivity is Cahill's estimate of what vibrations alone would carry in the same solid fully disordered, at high temperature, and isn't the crystal's.", "An elastically stable crystal can still have unstable vibrations.", "The remaining notes are on the crystal's structure and ground state.", "The gap in r²SCAN is typically 20 to 30% too narrow, by our tests."], "structure": {"cell": {"a": 4.415, "b": 9.622, "c": 8.169}, "sites": [["B", "8j", 0.1111, 0.1844, 0], ["S", "4a", 0, 0, 0.25], ["O", "8j", 0.1998, 0.7979, 0], ["O", "16k", 0.2054, 0.0861, 0.1488]], "relaxed_in": "r²SCAN", "starting_structure": "a calculated one from the Alexandria database"}, "values": {"bulk_modulus_GPa": 82.2, "shear_modulus_GPa": 56.7, "young_modulus_GPa": 138, "poisson_ratio": 0.22, "elastically_stable": true, "elastic_constants_GPa": {"C11": 146, "C12": 4.1, "C13": 5.6, "C22": 186, "C23": 90.6, "C33": 257, "C44": 73.2, "C55": 22.8, "C66": 61.3}, "density_g_per_cm3": 2.86, "hydrostatic_bulk_modulus_GPa": 76.6, "bulk_modulus_bounds_GPa": [76.6, 87.8], "shear_modulus_bounds_GPa": [49.4, 64.1], "universal_anisotropy_index": 1.6, "bulk_over_shear_modulus": 1.45, "young_moduli_along_x_y_z_GPa": [146, 154, 213], "linear_compressibilities_along_x_y_z_per_TPa": [6.65, 4.12, 2.29], "longitudinal_sound_speed_km_per_s": 7.42, "transverse_sound_speed_km_per_s": 4.45, "mean_sound_speed_km_per_s": 4.92, "debye_temperature_K": 689, "minimum_lattice_thermal_conductivity_W_per_m_K": 2.0}, "ground_state": {"method": "r²SCAN", "program": "dft", "energy_above_hull_meV_per_atom": 34, "magnetic_order": "none"}, "run_times": {"this_property": ["r²SCAN relaxation in a fixed cell for the elastic constants, 7 runs (18 atoms, 135 k-points): from 8 s (2 steps) to 19 s (7 steps) on 16 vCPUs (AMD EPYC), summing to 95 s."]}}